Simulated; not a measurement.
{"formula": "LaCu4Ga6", "space_group": "P-6m2", "property": "electric field gradients and quadrupole couplings", "method": {"name": "r²SCAN", "program": "dft", "known_error": "In our tests on 74 crystals, 83 quadrupole couplings of various elements lay typically 10% from the measured ones, and within 25% four times in five, though small ones can be far off."}, "notes": ["The gradients are for atoms at rest. Vzz is the tensor's principal value of largest size. A coupling is the size of eQVzz/h, for the isotope's tabulated quadrupole moment Q (Stone, IAEA, INDC(NDS)-0833, 2021). A site's number counts its element's sites in the structure's order."], "caution": "Some of these results are doubtful; see the notes after them.", "structure": {"cell": {"a": 7.061, "c": 4.077}, "sites": [["La", "1a", 0, 0, 0], ["Cu", "1c", "1/3", "2/3", 0], ["Cu", "3k", 0.7886, 0.2114, 0.5], ["Ga", "3j", 0.536, 0.464, 0], ["Ga", "3k", 0.2003, 0.7997, 0.5]], "relaxed_in": "r²SCAN", "starting_structure": "a calculated one from the Alexandria database"}, "values": {"sites": {"La": {"Vzz_1e21_V_per_m2": -6.18, "asymmetry": 0.0, "isotope": "139La", "quadrupole_coupling_size_MHz": 30.8, "highest_NQR_line_MHz": 6.59}, "Cu1": {"Vzz_1e21_V_per_m2": -0.44, "asymmetry": 0.0, "Vzz_axis": "along c", "isotope": "63Cu", "quadrupole_coupling_size_MHz": 2.32, "highest_NQR_line_MHz": 1.16}, "Cu2": {"Vzz_1e21_V_per_m2": -1.91, "asymmetry": 0.35, "Vzz_axis": "at right angles to c", "isotope": "63Cu", "quadrupole_coupling_size_MHz": 10.2, "highest_NQR_line_MHz": 5.19}, "Ga1": {"Vzz_1e21_V_per_m2": -2.0, "asymmetry": 0.1, "isotope": "69Ga", "quadrupole_coupling_size_MHz": 8.27, "highest_NQR_line_MHz": 4.14}, "Ga2": {"Vzz_1e21_V_per_m2": -2.15, "asymmetry": 0.81, "isotope": "69Ga", "quadrupole_coupling_size_MHz": 8.87, "highest_NQR_line_MHz": 4.9}}}, "ground_state": {"method": "r²SCAN", "program": "dft", "energy_above_hull_meV_per_atom": 55, "magnetic_order": "none"}, "notes_on_the_results": {"notes": ["At Cu1, a coarser mesh of k-points changes the gradient by 11%.", "By Löwdin's projections, Cu1's d orbitals hold 9.67 electrons, and dxy + dx²−y² − (dxz + dyz)/2 − dz² is +0.01, with z along the axis of Vzz; Cu2's d orbitals hold 9.70 electrons, and dxy + dx²−y² − (dxz + dyz)/2 − dz² is −0.03, with z along the axis of Vzz. These counts move charge from anions to cations, so they compare only between sites with like neighbours, and to about 0.03 electron. A positive imbalance makes Vzz more positive, but uneven p orbitals, which aren't counted, often outweigh it.", "At La, Ga1 and Ga2, a coarser mesh of k-points may change the gradient by up to a quarter, or by 0.04 × 10²¹ V/m² where it is small.", "Where the asymmetry is near 1, Vzz's sign and axis say little."]}, "run_times": {"this_property": ["r²SCAN single point with electric field gradients, 2 runs (11 atoms): 39 s (588 k-points) and 67 s (1,296 k-points) on 4 vCPUs (AMD EPYC).", "r²SCAN single point (11 atoms, 588 k-points): 47 s on 4 vCPUs (AMD EPYC).", "Together these used 10 vCPU-minutes."]}}